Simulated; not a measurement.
{"formula": "Cu3MnTe2S2", "space_group": "Cmm2", "property": "magnetic moments under pressure", "method": {"name": "r²SCAN, from cells of slightly less and more volume with the shape and atoms relaxed, at 0 K", "program": "dft", "known_error": "In our tests of r²SCAN on three strongly magnetic metals, the net moment's fall with pressure was within 12% of the measured one in two of them, but three times too small in YFe₂, and in 29 crystals whose d ln m/d ln V was 1 or more, another meta-GGA found no magnetic order in half, and typically differed by a factor of two in the rest."}, "notes": ["The values leave out spin–orbit coupling.", "The remaining notes are on the crystal's structure and ground state.", "Without a U, r²SCAN can turn an insulating sulfide or selenide with moments into a metal, as r²SCAN did GaV₄S₈ in our tests, though most such metals had no gap in HSE06 either.", "r²SCAN can give a metal moments that are too large, or that the real one lacks, and can choose the wrong order."], "values": {"log_moment_slope_with_log_volume": -0.26, "hydrostatic_bulk_modulus_GPa": 33.6}, "structure": {"cell": {"a": 7.793, "b": 8.172, "c": 5.597}, "sites": [["Cu", "2a", 0, 0, 0], ["Cu", "4c", 0.25, 0.25, 0.4546], ["Mn", "2a", 0, 0, 0.4834], ["Te", "4d", 0.2728, 0, 0.7405], ["S", "4e", 0, 0.2211, 0.2511]], "relaxed_in": "r²SCAN", "starting_structure": "a calculated one, made by putting other elements into a structure from the Materials Project or the Crystallography Open Database and relaxing it with the learned potential PET-OMat"}, "ground_state": {"method": "r²SCAN", "program": "dft", "energy_above_hull_meV_per_atom": 76, "magnetic_order": "ferromagnetic"}, "notes_on_the_results": {"notes": ["With 2% less and more volume (steps of 0.02 in ln V), and the shape and atoms relaxed, in the same magnetic order, the pressure changes by +0.70 and −0.65 GPa, which is a bulk modulus of 33.6 GPa. Each 1% of volume changes a by 0.17%, b by 0.44% and c by 0.39%.", "The integral of the spin density's size, which is 0.58 μB per atom, changes by +0.54% when squeezed and by −0.51% when stretched, so d ln m/d ln V is −0.26. The net moment changes by +0.003 and −0.004 μB per formula unit."]}, "run_times": {"this_property": ["r²SCAN relaxation in a fixed cell, 8 runs (8 atoms, 490 k-points, spin-polarised): from 39 s (3 steps) to 90 s (5 steps) on 16 vCPUs (Intel Xeon), summing to 8.1 min."]}}